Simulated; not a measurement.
{"formula": "Pd3Au4In", "space_group": "Immm", "property": "relaxed structure and formation energy", "method": {"name": "r²SCAN", "program": "dft", "known_error": "On alloys and other crystals with few anions or none in our tests, it missed measured formation enthalpies by 0.05 eV per atom and volumes by 1.5% on average. Its competing phases and elements may have used any of our builds. Put on one zero, their energies agreed within 0.13 meV per atom in nine of ten, but about one magnetic run in fifty ended in another state."}, "notes": ["A learned potential took the relaxation's first steps, and DFT finished it. No distortion of lower symmetry was looked for, except any that an order of spins or orbitals brings, so the crystal may be unstable against one.", "The values with spin–orbit coupling rest on a further run, with no atom moved. All the others leave it out.", "The hull is built from a list of measured and predicted phases of these elements, in the same method. Most of those were relaxed by a learned potential and then loosely by DFT, which in a few left the potential's cell as it was.", "In our tests the cohesive energies of 22 transition metals missed by 0.4 eV per atom on average, and a compound carries its elements' errors in proportion.", "The states at the Fermi level are averaged over about 0.1 eV.", "A label such as Pd1 counts that element's sites, in the structure's order.", "The formation energy is relative to fcc Pd (ferromagnetic in r²SCAN, unlike the real metal; the moments lower that metal by about 10 meV per Pd atom), fcc Au and tetragonal In.", "Our list of phases has no other structure of this formula, so none was compared."], "caution": "Some of these results are doubtful; see the notes after them.", "structure": {"cell": {"a": 3.963, "b": 4.165, "c": 16.231}, "sites": [["Pd", "2a", 0, 0, 0], ["Pd", "4j", 0.5, 0, 0.3775], ["Au", "4i", 0, 0, 0.2489], ["Au", "4j", 0.5, 0, 0.1244], ["In", "2c", 0.5, 0.5, 0]], "relaxed_in": "r²SCAN", "before_relaxation": {"source": "a calculated one from the Alexandria database", "space_group": "Immm", "cell": {"a": 4.763, "b": 4.841, "c": 12.055}, "sites": [["Pd", "2a", 0, 0, 0], ["Pd", "4j", 0.5, 0, 0.3777], ["Au", "4i", 0, 0, 0.2464], ["Au", "4j", 0.5, 0, 0.1255], ["In", "2c", 0.5, 0.5, 0]]}}, "values": {"formation_energy_eV_per_atom": -0.271, "energy_above_hull_meV_per_atom": 15, "cohesive_energy_eV_per_atom": 3.82, "band_gap_eV": 0.0, "states_at_fermi_level_per_eV_per_atom": 0.37, "unenhanced_sommerfeld_coefficient_mJ_per_K2_per_mol_of_atoms": 0.86, "density_g_per_cm3": 15.15, "volume_Å3_per_atom": 16.74, "magnetic_order": "none", "formation_energy_with_spin_orbit_eV_per_atom": -0.275, "band_gap_with_spin_orbit_eV": 0.0, "states_at_fermi_level_with_spin_orbit_per_eV_per_atom": 0.38, "dimensions_of_bonding": 3, "is_polar": false, "nearest_neighbours_Å": {"Pd–In": 2.81, "Au–Au": 2.83, "Pd–Au": 2.83}, "neighbours": {"Pd1": "4 Au at 2.83 Å, 4 In at 2.87 Å and 4 Pd at 2.88 Å [cuboctahedron]", "Pd2": "2 In at 2.81 Å, 8 Au (4 at 2.87, 2 at 2.88 and 2 at 2.92 Å) and 2 Pd at 2.88 Å [cuboctahedron]", "Au1": "8 Au (2 at 2.83, 4 at 2.87 and 2 at 2.93 Å) and 4 Pd (2 at 2.88 and 2 at 2.92 Å) [cuboctahedron]", "Au2": "6 Pd (2 at 2.83 and 4 at 2.87 Å), 4 Au (2 at 2.83 and 2 at 2.93 Å) and 2 In at 2.90 Å [cuboctahedron]", "In": "8 Pd (4 at 2.81 and 4 at 2.87 Å) and 4 Au at 2.90 Å [cuboctahedron]"}, "shortest_distances_of_other_pairs_Å": {"In–In": 3.96}, "lowest_mixture_of_other_formulas": [{"formula": "Pd2AuIn", "space_group": "P4/mmm", "share_of_atoms": 0.5, "formation_energy_eV_per_atom": -0.478, "structure_is_from": "OQMD"}, {"formula": "PdAu3", "space_group": "P4/mmm", "share_of_atoms": 0.5, "formation_energy_eV_per_atom": -0.094, "structure_is_by_analogy": true}], "energy_above_that_mixture_meV_per_atom": 15}, "notes_on_the_results": {"notes": ["The crystal's relaxation moved far from the starting structure.", "No lower state came from starting with parallel spins."]}, "run_times": {"relaxation_and_ground_state": ["The learned potential PET-MAD, first guess at the structure, which DFT may not use (8 atoms): 11 s on 4 vCPUs (Intel Xeon).", "r²SCAN single point, 5 runs (8 atoms): from 8 s (243 k-points, light settings) to 16 s (675 k-points) on 4 vCPUs (AMD EPYC), summing to 59 s.", "r²SCAN relaxation, 3 runs (8 atoms): from 8 s (320 k-points, 5 steps) to 28 s (256 k-points, 15 steps) on 16 vCPUs (AMD EPYC), summing to 51 s.", "r²SCAN single point with band energies (8 atoms, 320 k-points, bands at 282 k-points): 13 s on 16 vCPUs (AMD EPYC).", "r²SCAN single point with density of states (8 atoms, 144 k-points, 1,152-point k-mesh for the density of states): 21 s on 4 vCPUs (AMD EPYC).", "r²SCAN+SOC single point with density of states (8 atoms, 144 k-points, 1,152-point k-mesh for the density of states): 19 s on 16 vCPUs (AMD EPYC).", "Together these used 28 vCPU-minutes."]}}